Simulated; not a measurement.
{"series": "Capture at the levels of N_C–v_C in diamond", "what_changes": "the charge", "about": "These values are gathered from the members' own records, and the series may have further members that aren't given here. A pair of members is compared in the methods that have both. The methods disagree on it if two put it in opposite orders, each by more than any stated margin, and it's otherwise too close to tell if one is within that margin. Signs are counted likewise. A percentage is null where the mean size is within the margin. Agreement between methods doesn't show that they're right.", "quantities": [{"quantity": "the level above the valence band, in eV", "methods_and_checks": ["DFT, in supercells of 120 to 224 sites, with the screened hybrid HSE06, r²SCAN with 1/ε∞ of exact exchange (DD-r²SCAN), the middle-range hybrid HISS and plain r²SCAN. Each has its own band edges and its own curves, along the line between the two charges' minima. A small v is a vacancy. HSE06's levels passed their lab check, missing 55 measured ones, mostly in Si, Ge and GaN, by 0.13 eV on average (10% of the gap), while HISS's and r²SCAN's failed it. HSE06's differences within a host missed by 0.14 eV, nearly their own mean size, its only three in oxides were about 0.4 eV too shallow, and no gate oxide or silicon nitride was checked."], "members": [{"member": "(+1/0)", "note": "Its own record has further notes.", "HSE06": 0.87, "DD-r²SCAN": 0.72, "HISS": 0.76, "r²SCAN": 0.46}, {"member": "(0/-1)", "note": "Its own record has further notes.", "HSE06": 2.61, "DD-r²SCAN": 2.81, "HISS": 3.1, "r²SCAN": 2.13}, {"member": "(-1/-2)", "HSE06": 4.89, "DD-r²SCAN": 5.08, "HISS": 5.41, "r²SCAN": 4.31}], "agreement": {"margin": 0.03, "all methods": {"on_each_member's_sign": {"agree": 3, "disagree": 0}, "on_each_pair's_order": {"agree": 3, "disagree": 0}}, "DD-r²SCAN against HSE06": {"on_each_member's_sign": {"agree": 3, "disagree": 0}, "on_each_pair's_order": {"agree": 3, "disagree": 0}, "mean_difference": 0.08, "mean_absolute_difference_as_percent_of_the_mean_size": 6.5, "mean_absolute_difference_in_changes_between_members_as_percent_of_their_mean_size": 8.7}, "HISS against HSE06": {"on_each_member's_sign": {"agree": 3, "disagree": 0}, "on_each_pair's_order": {"agree": 3, "disagree": 0}, "mean_difference": 0.3, "mean_absolute_difference_as_percent_of_the_mean_size": 13.4, "mean_absolute_difference_in_changes_between_members_as_percent_of_their_mean_size": 15.7}, "r²SCAN against HSE06": {"on_each_member's_sign": {"agree": 3, "disagree": 0}, "on_each_pair's_order": {"agree": 3, "disagree": 0}, "mean_difference": -0.49, "mean_absolute_difference_as_percent_of_the_mean_size": 17.6, "mean_absolute_difference_in_changes_between_members_as_percent_of_their_mean_size": 4.2}}}, {"quantity": "the mean of the two charges' relaxation energies, in eV", "methods_and_checks": ["DFT, in supercells of 120 to 224 sites, with the screened hybrid HSE06, r²SCAN with 1/ε∞ of exact exchange (DD-r²SCAN), the middle-range hybrid HISS and plain r²SCAN. Each has its own band edges and its own curves, along the line between the two charges' minima. A small v is a vacancy. These missed their lab check: 20 in HSE06, mostly in GaN, were too large by 0.17 eV on average (53% of their mean), as an offset and not a factor, though changes within a host were good to 28%."], "members": [{"member": "(+1/0)", "note": "Its own record has further notes.", "HSE06": 0.12, "DD-r²SCAN": 0.12, "HISS": 0.13, "r²SCAN": 0.12}, {"member": "(0/-1)", "note": "Its own record has further notes.", "HSE06": 0.1, "DD-r²SCAN": 0.12, "HISS": 0.12, "r²SCAN": 0.1}, {"member": "(-1/-2)", "note": "r²SCAN's rests on an extended curve.", "HSE06": 0.11, "DD-r²SCAN": 0.11, "HISS": 0.11, "r²SCAN": 0.1}], "agreement": {"margin": 0.03, "all methods": {"on_each_member's_sign": {"agree": 3, "disagree": 0}, "on_each_pair's_order": {"agree": 0, "disagree": 0, "too_close_to_tell": 3}}, "DD-r²SCAN against HSE06": {"on_each_member's_sign": {"agree": 3, "disagree": 0}, "on_each_pair's_order": {"agree": 0, "disagree": 0, "too_close_to_tell": 3}, "mean_difference": 0.00667, "mean_absolute_difference_as_percent_of_the_mean_size": 6.1, "mean_absolute_difference_in_changes_between_members_as_percent_of_their_mean_size": null}, "HISS against HSE06": {"on_each_member's_sign": {"agree": 3, "disagree": 0}, "on_each_pair's_order": {"agree": 0, "disagree": 0, "too_close_to_tell": 3}, "mean_difference": 0.01, "mean_absolute_difference_as_percent_of_the_mean_size": 9.1, "mean_absolute_difference_in_changes_between_members_as_percent_of_their_mean_size": null}, "r²SCAN against HSE06": {"on_each_member's_sign": {"agree": 3, "disagree": 0}, "on_each_pair's_order": {"agree": 0, "disagree": 0, "too_close_to_tell": 3}, "mean_difference": -0.00333, "mean_absolute_difference_as_percent_of_the_mean_size": 3.0, "mean_absolute_difference_in_changes_between_members_as_percent_of_their_mean_size": null}}}]}